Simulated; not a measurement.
{"formula": "K4ZnO3", "space_group": "P-1", "property": "elastic stiffness", "method": {"name": "r²SCAN, from the stresses under strains of about 1% with the atoms relaxed, at 0 K", "program": "dft", "known_error": "In our tests of r²SCAN on semiconductors and insulators without moments, the bulk modulus was typically 6% from the measured one (167 crystals), and the shear modulus 4%, mostly too high (57)."}, "notes": ["The constants are the independent ones, in Voigt's notation, with x along a and y in the plane of a and b.", "The first three moduli are a polycrystal's, as Hill's means of Reuss's and Voigt's bounds, and they give the sound speeds and the Debye temperature. The hydrostatic bulk modulus is a single crystal's, in the limit of zero pressure. The minimum conductivity is Cahill's estimate of what vibrations alone would carry in the same solid fully disordered, at high temperature, and isn't the crystal's.", "An elastically stable crystal can still have unstable vibrations.", "The remaining notes are on the crystal's structure and ground state.", "The gap of an oxide of Zn, Cd, In or tetravalent Sn in r²SCAN is often half the real one."], "values": {"bulk_modulus_GPa": 30.4, "shear_modulus_GPa": 11.3, "young_modulus_GPa": 30.0, "poisson_ratio": 0.34, "elastically_stable": true, "elastic_constants_GPa": {"C11": 55.1, "C12": 24.5, "C13": 25.2, "C22": 44.9, "C23": 25.2, "C33": 36.3, "C44": 14.9, "C55": 17.6, "C66": 9.3, "C14": -1.1, "C15": 2.4, "C16": 0.2, "C24": 1.3, "C25": -1.9, "C26": -3.4, "C34": -2.5, "C35": 0.8, "C36": -5.6, "C45": 3.1, "C46": 0.4, "C56": 0.3}, "density_g_per_cm3": 2.93, "hydrostatic_bulk_modulus_GPa": 29.1, "bulk_modulus_bounds_GPa": [29.1, 31.8], "shear_modulus_bounds_GPa": [10.0, 12.5], "universal_anisotropy_index": 1.3, "bulk_over_shear_modulus": 2.7, "young_moduli_along_x_y_z_GPa": [33.6, 24.8, 16.5], "linear_compressibilities_along_x_y_z_per_TPa": [4.74, 9.23, 20.5], "longitudinal_sound_speed_km_per_s": 3.94, "transverse_sound_speed_km_per_s": 1.96, "mean_sound_speed_km_per_s": 2.2, "debye_temperature_K": 245, "minimum_lattice_thermal_conductivity_W_per_m_K": 0.61}, "structure": {"cell": {"a": 6.916, "b": 8.788, "c": 10.927, "alpha": 77.59, "beta": 89.22, "gamma": 70.69}, "sites": [["K", "2i", 0.0086, 0.4672, 0.1985], ["K", "2i", 0.1218, 0.9103, 0.6669], ["K", "2i", 0.1273, 0.0838, 0.8836], ["K", "2i", 0.1892, 0.3553, 0.584], ["K", "2i", 0.2784, 0.6565, 0.9869], ["K", "2i", 0.3383, 0.1235, 0.3782], ["K", "2i", 0.395, 0.8652, 0.2057], ["K", "2i", 0.4782, 0.5575, 0.7046], ["Zn", "2i", 0.2137, 0.7196, 0.4399], ["Zn", "2i", 0.3337, 0.2304, 0.0608], ["O", "2i", 0.0586, 0.6794, 0.5806], ["O", "2i", 0.1058, 0.1585, 0.1088], ["O", "2i", 0.142, 0.6875, 0.2828], ["O", "2i", 0.3541, 0.3634, 0.9031], ["O", "2i", 0.4255, 0.8015, 0.4673], ["O", "2i", 0.4425, 0.8343, 0.8179]], "relaxed_in": "r²SCAN", "starting_structure": "a calculated one from the Materials Project"}, "ground_state": {"method": "r²SCAN", "program": "dft", "energy_above_hull_meV_per_atom": 0, "magnetic_order": "none"}, "run_times": {"this_property": ["r²SCAN relaxation in a fixed cell for the elastic constants, 13 runs (32 atoms, 40 k-points): from 17 s (4 steps) to 96 s (5 steps) on 16 vCPUs, summing to 11 min."]}}